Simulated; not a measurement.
{"material": "HfGe₂ on 6H-SiC(0001)", "family": "contacts to silicon carbide", "design": {"semiconductor": "6H-SiC", "face": "(0001)", "contact": "HfGe2"}, "name": "HfGe₂ on 6H-SiC(0001)", "semiconductor": "6H-SiC", "semiconductor_face": "(0001)", "contact": "HfGe2", "contact_structure": "C49", "contact_space_group": "Cmcm", "spin": "none, so any magnetic order is left out", "terminating_element": null, "segregated_element": null, "method": "Periodic cells of alternating semiconductor and contact, each with two interfaces and its own orientation of the contact, which takes the strain. The learned potential PET-MAD chose each cell's endings and arrangement. Our DFT code then relaxed all but the semiconductor's middle in r²SCAN (PAW, 480 eV). A barrier joins r²SCAN's Fermi level to the bulk's HSE06 band edges through the electrostatic potential in that middle, with spin–orbit coupling in the valence edge. It is the named face's, and the interface energy is the mean of that face's and the opposite one's. The interface energy is against the bulk semiconductor and the strained contact, whose strain energy is the learned potential's, at the chemical potentials given, which are in the middle of any range that is left free, and against the pure element for any added atoms. That with no reservoir has each cell at the potentials that favour it least, of those that the two crystals allow. A relaxation has settled once its forces are under 0.12 eV/Å and the next step promises under 0.03 eV, or once they are under 0.35 eV/Å and two steps have gained under 0.03 eV.", "check_against_measurements": {"summary": "This method failed its comparison with measurements on such contacts. Against 8 published barriers of cleanly laid or reacted contacts on bare 6H-SiC, it was 0.39 eV off (root mean square), and 0.18 eV too high on average. Seven more, on oxygen-covered 3C-SiC, were 0.71 eV too low. Over all 15, the difference between two contacts was 0.51 eV off, which is worse than the 0.41 eV of predicting none, and had the right sign in only 12 of 23 pairs that differ by 0.2 eV or more. Most compounds, and interface energies, are unchecked. The calculated gaps are 0.11 to 0.14 eV under the measured ones in Hara's thesis (Kyoto University). So these values are this method's, and aren't known to be a real contact's.", "properties": {}}, "notes": ["with one cell, the barrier is that of the arrangement found, and another search could give a different one", "on this polar face the barrier is rough, as the potential's slope in the semiconductor's middle is followed in a straight line to the face", "every interface is clean and at 0 K; the search lets the outer 3 to 4 Å of each crystal mix, which for a reactive metal can take up most or all of the contact, as that may be only 11 Å thick", "the search is short and can miss the lowest arrangement, and the barriers have no image lowering or band bending", "the k-mesh is shifted to leave out the zone's centre, so states at a band's very edge aren't sampled; a negative barrier means that the Fermi level lies in the band, and its size is rough", "VASP supplied the band edges' small steps from the k-mesh to the true extrema, and the spin–orbit shift", "the search could add or remove outer atoms, so the element that meets the contact needn't be the one that usually ends this face"], "electron_barrier_eV": 0.71, "hole_barrier_eV": 2.2, "hse06_band_gap_eV": 2.91, "interface_energy_J_per_m2": 1.5, "interface_energy_with_no_reservoir_J_per_m2": 2.06, "values_are": "means over the cells", "cells_without_a_result": 0, "barrier_standard_error_eV": 0.27, "barrier_standard_error_is": "from the 0.27 eV by which such a contact's cells usually scatter", "chemical_potentials_against_the_elements_eV": {"Si": -0.36, "C": -0.36, "Hf": -0.72, "Ge": -0.36}, "cells": [{"contact_face": "(010)", "contact_strains_percent": [0.1, -3.9], "area_angstrom2": 41.0, "formula": "C45Ge28Hf18Si45", "electron_barrier_eV": 0.71, "hole_barrier_eV": 2.2, "interface_energy_J_per_m2": 1.5, "rough_electron_barrier_at_the_opposite_face_eV": 1.13, "k_mesh": [6, 4, 1], "largest_force_eV_per_angstrom": 0.104, "relaxation_settled": true, "thickest_mixed_layer_angstrom": 0.0, "contact_atoms": 46, "contact_atoms_over_3.6_angstrom_from_the_semiconductors": 36, "structure_from_the_learned_potential": {"lattice_angstrom": [[0.0, 5.329, 0.0], [-7.692, -2.664, 0.0], [3.106, -1.039, 42.943]], "species": ["Hf", "Hf", "Hf", "Ge", "Ge", "Ge", "Ge", "Ge", "Hf", "Hf", "Hf", "C", "C", "C", "C", "C", "Si", "Si", "Si", "Si", "Si", "C", "C", "C", "C", "C", "Si", "Si", "Si", "Si", "Si", "C", "C", "C", "C", "C", "Si", "Si", "Si", "Si", "Si", "C", "C", "C", "C", "C", "Si", "Si", "Si", "Si", "Si", "C", "C", "C", "C", "C", "Si", "Si", "Si", "Si", "Si", "C", "C", "C", "C", "C", "Si", "Si", "Si", "Si", "Si", "C", "C", "C", "C", "C", "Si", "Si", "Si", "Si", "Si", "C", "C", "C", "C", "C", "Si", "Si", "Si", "Si", "Si", "C", "C", "C", "C", "C", "Si", "Si", "Si", "Si", "Si", "Hf", "Hf", "Hf", "Ge", "Ge", "Ge", "Ge", "Ge", "Hf", "Hf", "Hf", "Ge", "Ge", "Ge", "Ge", "Ge", "Ge", "Hf", "Hf", "Hf", "Ge", "Ge", "Ge", "Ge", "Ge", "Ge", "Hf", "Hf", "Hf", "Ge", "Ge", "Ge", "Ge", "Ge", "Ge"], "cartesian_positions_angstrom": [[-0.558, 3.666, -15.405], [-3.084, 1.116, -15.401], [-5.667, -1.6, -15.397], [-5.662, 1.081, -14.892], [-0.646, 0.923, -14.397], [-3.004, 3.845, -14.371], [-6.919, -0.152, -13.066], [-4.384, 2.175, -12.986], [-4.392, -0.495, -12.236], [-7.083, 2.513, -12.219], [-1.743, 2.543, -12.15], [-1.51, 0.954, -10.495], [-3.087, 3.568, -10.458], [-0.052, 3.621, -10.458], [-6.114, -1.814, -10.395], [-4.616, 0.765, -10.301], [-1.566, 4.517, -9.815], [-7.654, -0.846, -9.812], [-3.118, 1.743, -9.79], [-6.12, 1.706, -9.745], [-4.613, -0.969, -9.638], [-7.689, -0.872, -7.905], [-1.549, 4.465, -7.904], [-3.072, 1.78, -7.887], [-6.161, 1.766, -7.86], [-4.613, -0.916, -7.794], [-1.537, 2.682, -7.266], [-0.008, 0.011, -7.258], [-3.069, 0.006, -7.227], [-6.163, -0.006, -7.22], [-4.614, 2.638, -7.212], [-6.158, -0.002, -5.336], [-3.075, 0.003, -5.34], [-4.615, 2.653, -5.332], [-0.003, 0.005, -5.358], [-1.539, 2.67, -5.363], [-0.006, 1.778, -4.721], [-4.615, -0.891, -4.718], [-6.159, 1.776, -4.717], [-1.537, 4.443, -4.722], [-3.072, 1.777, -4.716], [0.0, 1.776, -2.831], [-4.615, -0.888, -2.831], [-6.153, 1.776, -2.831], [-1.538, 4.441, -2.831], [-3.077, 1.776, -2.831], [-1.538, 0.888, -2.204], [-6.153, -1.776, -2.204], [0.0, 3.553, -2.204], [-3.077, 3.553, -2.204], [-4.615, 0.888, -2.204], [-1.538, 0.888, -0.317], [-6.153, -1.776, -0.317], [0.0, 3.553, -0.317], [-3.077, 3.553, -0.317], [-4.615, 0.888, -0.317], [-6.153, 0.0, 0.314], [-3.077, 0.0, 0.314], [-4.615, 2.664, 0.314], [0.0, 0.0, 0.314], [-1.538, 2.664, 0.314], [-6.153, 0.0, 2.206], [-3.077, 0.0, 2.206], [-4.615, 2.664, 2.206], [0.0, 0.0, 2.206], [-1.538, 2.664, 2.206], [-1.538, 0.888, 2.831], [-6.153, -1.776, 2.831], [0.0, 3.553, 2.831], [-3.077, 3.553, 2.831], [-4.615, 0.888, 2.831], [-1.535, 0.887, 4.726], [-6.156, -1.779, 4.727], [0.001, 3.549, 4.726], [-3.075, 3.558, 4.721], [-4.616, 0.893, 4.722], [0.001, 1.774, 5.356], [-4.619, -0.884, 5.336], [-6.157, 1.773, 5.35], [-1.532, 4.439, 5.345], [-3.073, 1.782, 5.334], [-3.072, 1.788, 7.222], [-4.622, -0.881, 7.226], [-1.526, 4.44, 7.246], [-6.164, 1.771, 7.255], [-7.691, -0.89, 7.271], [-3.075, 0.008, 7.819], [-4.618, 2.668, 7.834], [-1.543, 2.666, 7.875], [-6.15, -0.003, 7.886], [-7.691, 2.668, 7.897], [-3.069, 0.01, 9.69], [-4.625, 2.666, 9.716], [-1.546, 2.667, 9.799], [-6.146, -0.008, 9.817], [-7.693, -2.652, 9.846], [-3.123, 1.759, 10.356], [-4.549, -0.906, 10.359], [-1.574, 4.457, 10.364], [-6.124, 1.782, 10.394], [-0.008, 1.804, 10.474], [-5.831, -0.03, 12.512], [-1.959, 2.764, 12.531], [-0.04, -0.003, 12.554], [-2.87, 0.174, 12.711], [-4.974, 2.684, 12.838], [-3.816, -1.291, 14.66], [-1.25, 1.342, 14.688], [-6.441, 1.348, 14.697], [-3.844, 1.357, 15.571], [-6.379, -1.352, 15.578], [-1.286, 4.034, 15.582], [-5.111, 2.676, 17.743], [-2.556, 0.03, 17.741], [-7.679, 0.016, 17.728], [-2.552, 2.69, 17.73], [-7.68, -2.649, 17.738], [-5.116, 0.01, 17.729], [-3.836, -1.316, 19.919], [-1.272, 1.35, 19.917], [-6.401, 1.346, 19.918], [-3.836, 1.348, 20.68], [-1.274, 4.012, 20.679], [-6.4, -1.318, 20.679], [-2.561, 2.687, 22.432], [-7.692, -2.641, 22.427], [-5.122, 0.022, 22.429], [-2.561, 0.022, 23.215], [-7.686, 0.025, 23.194], [-5.129, 2.685, 23.195], [-3.846, 1.355, 25.374], [-1.269, 4.02, 25.375], [-6.403, -1.308, 25.373], [-1.267, 1.372, 25.367], [-6.405, 1.354, 25.384], [-3.847, -1.332, 25.366]]}, "structure_relaxed_in_r2scan": {"lattice_angstrom": [[0.0, 5.329, 0.0], [-7.692, -2.664, 0.0], [3.162, -0.956, 43.026]], "species": ["Hf", "Hf", "Hf", "Ge", "Ge", "Ge", "Ge", "Ge", "Hf", "Hf", "Hf", "C", "C", "C", "C", "C", "Si", "Si", "Si", "Si", "Si", "C", "C", "C", "C", "C", "Si", "Si", "Si", "Si", "Si", "C", "C", "C", "C", "C", "Si", "Si", "Si", "Si", "Si", "C", "C", "C", "C", "C", "Si", "Si", "Si", "Si", "Si", "C", "C", "C", "C", "C", "Si", "Si", "Si", "Si", "Si", "C", "C", "C", "C", "C", "Si", "Si", "Si", "Si", "Si", "C", "C", "C", "C", "C", "Si", "Si", "Si", "Si", "Si", "C", "C", "C", "C", "C", "Si", "Si", "Si", "Si", "Si", "C", "C", "C", "C", "C", "Si", "Si", "Si", "Si", "Si", "Hf", "Hf", "Hf", "Ge", "Ge", "Ge", "Ge", "Ge", "Hf", "Hf", "Hf", "Ge", "Ge", "Ge", "Ge", "Ge", "Ge", "Hf", "Hf", "Hf", "Ge", "Ge", "Ge", "Ge", "Ge", "Ge", "Hf", "Hf", "Hf", "Ge", "Ge", "Ge", "Ge", "Ge", "Ge"], "cartesian_positions_angstrom": [[-0.556, 3.626, -15.432], [-3.093, 1.02, -15.437], [-5.67, -1.649, -15.43], [-5.651, 1.038, -14.829], [-0.664, 0.858, -14.385], [-3.028, 3.74, -14.377], [-6.936, -0.243, -13.169], [-4.303, 2.013, -12.95], [-4.453, -0.683, -12.246], [-6.973, 2.45, -12.284], [-1.696, 2.524, -12.133], [-1.515, 0.944, -10.466], [-3.084, 3.565, -10.455], [-0.044, 3.612, -10.465], [-6.101, -1.813, -10.412], [-4.618, 0.777, -10.323], [-1.555, 4.51, -9.814], [-7.649, -0.86, -9.821], [-3.114, 1.736, -9.792], [-6.118, 1.714, -9.751], [-4.608, -0.948, -9.646], [-7.684, -0.871, -7.903], [-1.544, 4.464, -7.899], [-3.075, 1.781, -7.882], [-6.159, 1.768, -7.862], [-4.612, -0.912, -7.802], [-1.536, 2.68, -7.27], [-0.004, 0.011, -7.259], [-3.066, 0.005, -7.232], [-6.161, -0.003, -7.225], [-4.613, 2.643, -7.216], [-6.157, -0.0, -5.336], [-3.074, 0.004, -5.34], [-4.614, 2.656, -5.332], [-0.001, 0.006, -5.355], [-1.538, 2.67, -5.36], [-0.004, 1.778, -4.722], [-4.614, -0.889, -4.719], [-6.157, 1.777, -4.718], [-1.536, 4.443, -4.724], [-3.072, 1.777, -4.718], [0.0, 1.776, -2.831], [-4.615, -0.888, -2.831], [-6.153, 1.776, -2.831], [-1.538, 4.441, -2.831], [-3.077, 1.776, -2.831], [-1.538, 0.888, -2.204], [-6.153, -1.776, -2.204], [0.0, 3.553, -2.204], [-3.077, 3.553, -2.204], [-4.615, 0.888, -2.204], [-1.538, 0.888, -0.317], [-6.153, -1.776, -0.317], [0.0, 3.553, -0.317], [-3.077, 3.553, -0.317], [-4.615, 0.888, -0.317], [-6.153, 0.0, 0.314], [-3.077, 0.0, 0.314], [-4.615, 2.664, 0.314], [0.0, 0.0, 0.314], [-1.538, 2.664, 0.314], [-6.153, 0.0, 2.206], [-3.077, 0.0, 2.206], [-4.615, 2.664, 2.206], [0.0, 0.0, 2.206], [-1.538, 2.664, 2.206], [-1.538, 0.888, 2.831], [-6.153, -1.776, 2.831], [0.0, 3.553, 2.831], [-3.077, 3.553, 2.831], [-4.615, 0.888, 2.831], [-1.541, 0.886, 4.722], [-6.159, -1.779, 4.722], [-0.004, 3.547, 4.722], [-3.078, 3.555, 4.72], [-4.622, 0.889, 4.721], [-0.004, 1.771, 5.352], [-4.621, -0.888, 5.342], [-6.164, 1.773, 5.351], [-1.537, 4.438, 5.349], [-3.081, 1.778, 5.339], [-3.081, 1.779, 7.221], [-4.623, -0.885, 7.226], [-1.532, 4.437, 7.245], [-6.168, 1.769, 7.25], [-7.699, -0.896, 7.256], [-3.078, 0.001, 7.842], [-4.624, 2.664, 7.849], [-1.55, 2.659, 7.871], [-6.158, -0.01, 7.878], [-7.696, 2.667, 7.9], [-3.068, 0.008, 9.71], [-4.626, 2.662, 9.72], [-1.55, 2.664, 9.773], [-6.148, -0.007, 9.78], [-7.695, -2.642, 9.85], [-3.124, 1.762, 10.394], [-4.557, -0.906, 10.39], [-1.571, 4.441, 10.374], [-6.125, 1.77, 10.391], [-0.011, 1.835, 10.481], [-5.86, -0.079, 12.531], [-2.0, 2.78, 12.565], [0.01, -0.019, 12.512], [-2.768, 0.154, 12.932], [-4.946, 2.67, 12.969], [-3.772, -1.287, 14.783], [-1.143, 1.4, 14.684], [-6.39, 1.358, 14.739], [-3.777, 1.374, 15.606], [-6.326, -1.338, 15.645], [-1.212, 4.072, 15.607], [-5.053, 2.706, 17.788], [-2.499, 0.039, 17.778], [-7.623, 0.04, 17.783], [-2.492, 2.703, 17.751], [-7.628, -2.624, 17.768], [-5.057, 0.044, 17.772], [-3.777, -1.29, 19.956], [-1.216, 1.369, 19.958], [-6.343, 1.374, 19.966], [-3.78, 1.372, 20.71], [-1.218, 4.031, 20.71], [-6.344, -1.291, 20.71], [-2.502, 2.701, 22.475], [-7.631, -2.627, 22.47], [-5.063, 0.039, 22.475], [-2.503, 0.037, 23.254], [-7.63, 0.036, 23.244], [-5.066, 2.701, 23.246], [-3.792, 1.378, 25.437], [-1.217, 4.024, 25.424], [-6.348, -1.299, 25.438], [-1.216, 1.368, 25.416], [-6.352, 1.367, 25.418], [-3.788, -1.294, 25.417]]}}], "notes_on_the_results": {"notes": ["the search could add or remove atoms at the chemical potentials given, as if from a reservoir, and the interface energy includes what that gained; had the two crystals been their only source, with pure elements left over, the same cells would give 2.06 J/m², or less if those elements reacted in turn"]}, "run_times": ["structure search with the learned potential PET-MAD (136 atoms): 598 s on 16 vCPUs (AMD EPYC).", "r²SCAN relaxation in our DFT code (136 atoms): 320 s on 16 vCPUs (Intel Xeon).", "r²SCAN single point in our DFT code (136 atoms): 684 s on 16 vCPUs (Intel Xeon)."]}